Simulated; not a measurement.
{"formula": "RbDy2CuS4", "space_group": "Cmcm", "property": "band gap", "method": {"name": "HSE06, without phonons or spin–orbit coupling", "program": "our DFT code", "known_error": "In our tests on 80 compounds of Cu or Ag, HSE06 missed the measured gap by 0.35 eV on average, and was usually too narrow."}, "notes": ["Real 4f levels can lie within the gap, and absorb light below it.", "Coordinates of k are in the reciprocal axes of the conventional cell.", "The remaining notes are on the crystal's structure and ground state.", "Dy is calculated as trivalent, with its 4f electrons held in the core, so their moment and levels are left out. Its PAW file is pslibrary's, regenerated with an added f projector that was set by agreement with VASP."], "structure": {"cell": {"a": 3.967, "b": 13.692, "c": 13.725}, "sites": [["Rb", "4c", 0, 0.1071, 0.25], ["Dy", "8f", 0, 0.3657, 0.062], ["Cu", "4c", 0, 0.834, 0.25], ["S", "4a", 0, 0, 0], ["S", "4c", 0, 0.424, 0.25], ["S", "8f", 0, 0.2601, 0.609]], "relaxed_in": "r²SCAN", "starting_structure": "a calculated one from the Alexandria database"}, "values": {"band_gap_eV": 1.95, "gap_type": "indirect", "valence_top_at": "Γ", "conduction_bottom_at": "zone-boundary point k = (0, 1, 0)", "least_direct_gap_eV": 2.11, "least_direct_gap_at": "zone-boundary point k = (0, 1, 0)"}, "ground_state": {"method": "r²SCAN", "program": "our DFT code", "energy_above_hull_meV_per_atom": 0, "band_gap_eV": 1.21, "magnetic_order_without_4f_moments": "none"}, "run_times": {"this_property": ["Our DFT code, HSE06 single point with band energies (16 atoms, 40 k-points, bands at 2 k-points): 4.2 min on 16 vCPUs (Intel Xeon)."]}}